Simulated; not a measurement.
{"film": "amorphous HfSiO₄", "guest": "Ni", "method": "Plane-wave PAW DFT in our DFT code, at Γ, in fixed periodic cells with one added atom of the guest. Many starts were proposed by a learned potential, and r²SCAN found every structure here, with a cutoff of 330 eV, coarse grids and a held total spin. Energies are single points at those structures, with a free spin and the program's search for lower electronic states, in r²SCAN, r²SCAN+rVV10 and PBEsol at 570 eV, and in HSE06 and DD-PBE0 at 510 eV. (The cutoffs are smooth, and the program's warnings quote their upper ends, 10% higher.) Another method may prefer another site, spin or path than r²SCAN's. DD-PBE0 is PBE0 with 1/ε∞ of exact exchange, here 0.33. A full shell with a wide gap was tested for a magnetic state only in r²SCAN. There is no spin–orbit coupling, and no thermal or zero-point term. A cell's highest filled and lowest empty Kohn–Sham levels are given where they lie at the guest, shifted for its images, which can put them outside the gap.", "cells": "The film is modelled by 6 periodic cells, with no surface, which were chosen from 8 for a low energy, a wide gap and few dangling bonds. First the learned potential PET-MAD-S 1.6 quenched them from the melt at a median rate of about 70 K/ps, with springs to keep hot anions from pairing. r²SCAN, in an earlier build of our DFT code, then aged each by keeping whichever of over 100 local disturbances lowered it, and r²SCAN+rVV10 relaxed it to zero stress. This record uses 3 of them.", "check_against_measurements": "We found no measured energy of solution or charge level to check these against. Ten ions' bonds in silica, two silicate glasses and As₂Se₃ were a mean of 3.7% from those in X-ray absorption, and mostly too long, which missed our mark of 3%. The measured ions have compensating charges nearby, which these lack, and six are in a glass of another composition.", "known_errors": "Cells scatter by a median 0.14 eV, and in 10 trials another seed's first search moved the stablest energy by a mean of 0.15 eV (each about 6% of a typical one), and at worst by 0.65 eV. In cells four times as large, 9 energies at charge +1 moved by a mean of 0.02 eV (about 1%), 16 at +2 by 0.10 eV (2%), and 10 at higher charges by 0.25 eV (5%), and at worst by 0.53 eV. About a tenth of charged sites have a potential that is centred away from the guest, and can be further off. VASP's r²SCAN, at the same structures, differed from 21 energies of solution by a mean of 0.04 eV (1.5%). A search twice as hard found a site over 0.1 eV lower for 16 of 81 charges, and ended that much higher for 3. Real films have rarer and deeper sites, and other defects, than a few small cells do, and their density may differ.", "film_alone": {"atoms_in_a_cell": {"Hf": 18, "O": 72, "Si": 18}, "density_g_per_cm3": 5.52, "r²SCAN_permittivity_at_Γ_as_a_median_of_three_cells": {"static": 8.7, "optical": 3.03}, "gap_at_Γ_eV": {"r²SCAN": 4.81, "r²SCAN+rVV10": 4.77, "PBEsol": 4.25, "HSE06": 5.96, "DD-PBE0": 7.52}}, "definitions": "An energy of solution is that of moving one atom from its own crystal (ferromagnetic fcc Ni, relaxed in each semilocal method on a dense mesh), or from the vacuum, to the lowest site found in a cell. Any electrons go to or from the middle of that method's gap. A real contact sets another Fermi level, and each eV higher adds the charge × 1 eV, so a negative energy needn't mean that the metal dissolves. A charge is the whole cell's, and needn't be the guest's oxidation state. Its images are corrected by Kumagai and Oba's scheme. Charges from −1 to +3 were tried. A learned potential relaxed over 100 starts in a cell, in its voids and its bonds, and at each charge r²SCAN relaxed the lowest few and some others. In cell 1 r²SCAN also started from low sites found there for Hf, Mg and W. In cell 2 r²SCAN also started from low sites found there for Ge, Au and Co. In cell 3 r²SCAN also started from low sites found there for Fe, Ta, W and Zn. The guest replaces no atom, so a slow reaction with the film could end lower. A charge has values only if r²SCAN leaves no loose electron, hole or spin in the film in at least half of the cells, though the film's own bonds may take up or give a pair of electrons. A level under 0 or over the gap lies in a band. Two of the film's atoms count as bonded up to 0.33 Å over their covalent radii's sum, unless both are Si, Ge, B or P and they share two or more N, O or C neighbours. A bond is listed as broken or made only if their distance also changes by over 0.5 Å, and a metal's contacts with metals, Si or Ge aren't listed.", "stablest_charge_at_mid-gap": {"r²SCAN": "+1", "r²SCAN+rVV10": "+1", "PBEsol": "+1", "HSE06": "+2", "DD-PBE0": "+2"}, "its_mean_energy_of_solution_eV": {"from_its_crystal": {"r²SCAN": 0.98, "r²SCAN+rVV10": 0.91, "PBEsol": 1.57}, "from_the_free_atom": {"r²SCAN": -3.61, "r²SCAN+rVV10": -3.94, "PBEsol": -3.89, "HSE06": -3.31, "DD-PBE0": -3.6}}, "references'_moments_μB": {"the_free_atom": 2.0, "an_atom_of_its_crystal": {"r²SCAN": 0.7, "r²SCAN+rVV10": 0.7, "PBEsol": 0.6}}, "mean_charge_levels_over_the_valence_edge_eV": {"r²SCAN": {"+2/+1": 2.16, "+1/0": 3.24, "0/−1": 4.1}, "r²SCAN+rVV10": {"+2/+1": 2.16, "+1/0": 3.22, "0/−1": 4.08}, "PBEsol": {"+2/+1": 1.32, "+1/0": 2.38, "0/−1": 4.05}, "HSE06": {"+2/+1": 3.01, "+1/−1": 4.56}, "DD-PBE0": {"+2/+1": 4.09, "+1/−1": 5.52}}, "methods_agree_on": {"the_stablest_charge": false, "the_sign_from_its_crystal": true, "the_sign_from_the_free_atom": true}, "by_charge": {"−1": {"mean_from_its_crystal_eV": {"r²SCAN": 3.51, "r²SCAN+rVV10": 3.43, "PBEsol": 3.76}, "mean_from_the_free_atom_eV": {"r²SCAN+rVV10": -1.41, "PBEsol": -1.7, "HSE06": -0.11, "DD-PBE0": 0.25}, "r²SCAN_lowest_sites": {"cell 1": {"charge_correction_in_that_eV": 0.08, "film's_bonds_changed": {"broken": {"Hf–O": 6, "Si–O": 4}, "made": {"Hf–O": 3, "Si–O": 3}}, "neighbours_Å": "O 1.99, O 2.15, O 2.20, Si 2.29, Hf 2.66", "guest's_Bader_charge_e": 0.43, "cell's_moment_μB": 1.0, "guest's_Hirshfeld_moment_μB": 0.89, "highest_filled_level": {"over_the_film's_valence_edge_eV": 2.61, "share_on_the_guest": 0.87}, "lowest_empty_level": {"over_the_film's_valence_edge_eV": 4.38, "share_on_the_guest": 0.64}, "atoms_within_3.6_Å_of_the_guest_xyz": "O -1.65 -0.17 1.09; O 1.76 1.06 -0.62; O 0.63 -0.66 2.00; Si -1.38 -0.59 -1.73; Hf 1.01 0.58 -2.39; O -1.83 2.10 -0.02; Si -2.14 1.36 1.35; O -1.89 -2.11 -1.52; Hf -1.18 -1.42 2.67; O 0.90 -3.18 -0.32; O -0.63 -0.52 -3.29; O -2.75 0.35 -1.98; Si 2.35 2.48 0.00; Si 2.07 -1.28 2.49; O -1.32 2.03 2.59; O 1.02 3.43 0.03"}, "cell 2": {"from_its_crystal_eV": 3.49, "charge_correction_in_that_eV": 0.13, "film's_bonds_changed": {"broken": {"Hf–O": 1, "Si–O": 1}, "made": {"Hf–O": 1}}, "neighbours_Å": "O 1.87, O 2.04, Si 2.19", "guest's_Bader_charge_e": 0.25, "cell's_moment_μB": 1.0, "guest's_Hirshfeld_moment_μB": 0.79, "highest_filled_level": {"over_the_film's_valence_edge_eV": 2.63, "share_on_the_guest": 0.45}, "lowest_empty_level": {"over_the_film's_valence_edge_eV": 4.61, "share_on_the_guest": 0.66}}, "cell 3": {"charge_correction_in_that_eV": 0.16, "film's_bonds_changed": {"broken": {"Si–O": 1}}, "neighbours_Å": "O 1.98, Si 2.27", "guest's_Bader_charge_e": 0.22, "cell's_moment_μB": 1.0, "guest's_Hirshfeld_moment_μB": 0.98, "highest_filled_level": {"over_the_film's_valence_edge_eV": 3.17, "share_on_the_guest": 0.9}, "lowest_empty_level": {"over_the_film's_valence_edge_eV": 4.49, "share_on_the_guest": 0.83}, "atoms_within_3.6_Å_of_the_guest_xyz": "O 1.85 0.62 0.32; Si -1.60 0.34 -1.57; O 0.87 -0.81 2.48; Hf 2.67 -0.76 1.52; O -2.96 0.90 -0.77; O -1.21 1.79 -2.35; O 0.13 0.04 -3.24; Hf 2.95 0.56 -1.38; O 1.99 -2.60 0.96; O 2.27 -1.13 -2.36; O -1.85 2.74 1.21"}}}, "0": {"mean_from_its_crystal_eV": {"r²SCAN": 1.82, "r²SCAN+rVV10": 1.74, "PBEsol": 1.83}, "mean_from_the_free_atom_eV": {"r²SCAN": -2.77, "r²SCAN+rVV10": -3.11, "PBEsol": -3.63, "HSE06": -1.68, "DD-PBE0": -1.28}, "r²SCAN_lowest_sites": {"cell 1": {"from_its_crystal_eV": 1.91, "film's_bonds_changed": {"broken": {"Hf–O": 2, "Si–O": 1}, "made": {"Hf–O": 3}}, "neighbours_Å": "O 1.86, O 1.88, Hf 2.49", "guest's_Bader_charge_e": 0.28, "cell's_moment_μB": 0, "highest_filled_level": {"over_the_film's_valence_edge_eV": 2.55, "share_on_the_guest": 0.85}, "atoms_within_3.6_Å_of_the_guest_xyz": "O 1.43 -0.19 -1.17; O -0.80 0.30 1.67; Hf 2.36 0.61 0.51; Hf -0.68 2.31 1.27; Hf 0.09 -1.83 2.03; O 1.98 -1.02 1.64; O -2.79 0.12 -0.17; O -0.25 -2.79 0.28; O 1.39 2.30 1.12; O 0.35 2.47 -1.99; O -1.89 1.21 -2.38; O -1.57 2.90 -0.35; Si -2.91 0.11 -1.79; O -2.11 -1.80 2.05; Si -1.28 2.61 -1.91; Hf -2.98 0.00 1.81"}, "cell 2": {"from_its_crystal_eV": 1.65, "film's_bonds_changed": "none", "neighbours_Å": "O 1.81, O 1.87, Hf 3.05", "guest's_Bader_charge_e": 0.28, "cell's_moment_μB": 0, "highest_filled_level": {"over_the_film's_valence_edge_eV": 2.25, "share_on_the_guest": 0.86}, "atoms_within_3.6_Å_of_the_guest_xyz": "O 0.46 0.53 -1.67; O -0.88 -0.39 1.60; Hf -1.35 1.65 -1.44; Hf -2.37 -1.19 0.40; O 1.98 1.81 0.63; O -2.81 0.49 -0.57; O -1.73 2.36 0.59; Hf 0.30 2.85 1.03; Si -0.74 0.54 2.94; O -1.49 -2.87 -0.07; O 3.15 -1.07 -0.22; O 0.05 1.89 2.75; O -0.03 3.25 -0.91; O 0.92 -3.28 -0.88"}, "cell 3": {"from_its_crystal_eV": 1.89, "film's_bonds_changed": "none", "neighbours_Å": "O 1.84, O 1.87", "guest's_Bader_charge_e": 0.21, "cell's_moment_μB": 0, "highest_filled_level": {"over_the_film's_valence_edge_eV": 2.52, "share_on_the_guest": 0.9}, "atoms_within_3.6_Å_of_the_guest_xyz": "O -1.54 -0.97 -0.26; O 1.64 0.88 -0.18; O -0.75 -0.19 -2.68; Hf 0.71 2.55 -1.03; Hf -2.37 0.69 -1.43; Si 2.83 -0.13 0.43; O 2.36 -1.64 0.43; Hf -0.81 -2.17 -1.82; O 1.21 -2.06 -2.02; Hf -2.74 -0.60 1.44; O -0.11 -3.16 0.01; O -1.20 2.33 -1.82; O -3.30 0.85 0.30"}}}, "+1": {"mean_from_its_crystal_eV": {"r²SCAN": 0.98, "r²SCAN+rVV10": 0.91, "PBEsol": 1.57}, "mean_from_the_free_atom_eV": {"r²SCAN": -3.61, "r²SCAN+rVV10": -3.94, "PBEsol": -3.89, "HSE06": -3.28, "DD-PBE0": -3.27}, "r²SCAN_lowest_sites": {"cell 1": {"from_its_crystal_eV": 1.0, "charge_correction_in_that_eV": 0.12, "film's_bonds_changed": {"broken": {"Hf–O": 2, "Si–O": 1}, "made": {"Hf–O": 3}}, "neighbours_Å": "O 1.94, O 2.01, O 2.08", "guest's_Bader_charge_e": 0.74, "cell's_moment_μB": 1.0, "guest's_Hirshfeld_moment_μB": 0.97, "highest_filled_level": {"over_the_film's_valence_edge_eV": 2.07, "share_on_the_guest": 0.85}, "lowest_empty_level": {"over_the_film's_valence_edge_eV": 4.03, "share_on_the_guest": 0.78}, "atoms_within_3.6_Å_of_the_guest_xyz": "O 1.78 -0.07 -0.77; O -0.28 0.39 1.95; O -2.07 0.11 0.10; O 0.14 -2.64 0.57; O -1.36 1.27 -2.08; Si -2.41 0.18 -1.50; Hf -0.29 2.42 1.59; Hf 0.50 -1.73 2.35; Hf 2.85 0.70 0.79; O 2.34 -0.90 1.85; O -1.15 2.98 -0.05; O 1.77 2.30 1.39; O -1.99 -1.20 -2.23; O 0.80 2.63 -1.68; Si -0.83 2.72 -1.62; Hf -2.54 0.10 2.13; O -1.70 -1.69 2.38"}, "cell 2": {"from_its_crystal_eV": 1.13, "charge_correction_in_that_eV": 0.18, "film's_bonds_changed": "none", "neighbours_Å": "O 1.90, O 1.97, O 2.00", "guest's_Bader_charge_e": 0.76, "cell's_moment_μB": 1.0, "guest's_Hirshfeld_moment_μB": 0.97, "highest_filled_level": {"over_the_film's_valence_edge_eV": 1.52, "share_on_the_guest": 0.87}, "lowest_empty_level": {"over_the_film's_valence_edge_eV": 3.56, "share_on_the_guest": 0.79}, "atoms_within_3.6_Å_of_the_guest_xyz": "O -0.12 0.30 -1.87; O -1.35 -0.68 1.26; O 1.36 1.43 0.32; Hf -0.29 2.64 0.82; Hf -1.89 1.44 -1.69; Si -1.24 0.22 2.65; O -0.43 1.57 2.49; O 2.64 -1.35 -0.44; O -2.28 2.06 0.36; Hf 3.01 0.78 -0.43; O -3.04 -0.02 -0.85; O -0.56 3.00 -1.13; Hf -2.97 -1.61 0.34; O 1.69 -1.60 2.67"}, "cell 3": {"from_its_crystal_eV": 0.82, "charge_correction_in_that_eV": 0.19, "film's_bonds_changed": {"broken": {"Hf–O": 1}}, "neighbours_Å": "O 1.98, O 1.99, O 2.02", "guest's_Bader_charge_e": 0.78, "cell's_moment_μB": 1.0, "guest's_Hirshfeld_moment_μB": 0.98, "highest_filled_level": {"over_the_film's_valence_edge_eV": 2.8, "share_on_the_guest": 0.9}, "atoms_within_3.6_Å_of_the_guest_xyz": "O 0.19 1.10 1.63; O 0.72 -0.11 -1.85; O -1.20 -1.46 0.72; Si 2.34 -0.31 -1.66; O 2.85 0.69 -0.49; Si -2.50 -1.19 1.68; Si 1.13 0.77 2.94; Hf -0.20 0.95 -3.36; O 2.70 -1.85 -1.31"}}}, "+2": {"mean_from_its_crystal_eV": {"r²SCAN": 1.23, "r²SCAN+rVV10": 1.13, "PBEsol": 2.38}, "mean_from_the_free_atom_eV": {"r²SCAN": -3.36, "r²SCAN+rVV10": -3.72, "PBEsol": -3.08, "HSE06": -3.31, "DD-PBE0": -3.6}, "r²SCAN_lowest_sites": {"cell 1": {"from_its_crystal_eV": 1.06, "charge_correction_in_that_eV": 0.76, "film's_bonds_changed": {"broken": {"Hf–O": 1}, "made": {"Hf–O": 2}}, "neighbours_Å": "O 1.92, O 1.97, O 2.13, O 2.26", "guest's_Bader_charge_e": 1.36, "cell's_moment_μB": 2.0, "guest's_Hirshfeld_moment_μB": 1.74, "lowest_empty_level": {"over_the_film's_valence_edge_eV": 1.63, "share_on_the_guest": 0.84}}, "cell 2": {"from_its_crystal_eV": 1.63, "charge_correction_in_that_eV": 0.66, "film's_bonds_changed": {"broken": {"Hf–O": 1}, "made": {"Hf–O": 1}}, "neighbours_Å": "O 1.94, O 2.02, O 2.03, O 2.17", "guest's_Bader_charge_e": 1.34, "cell's_moment_μB": 2.0, "guest's_Hirshfeld_moment_μB": 1.72, "lowest_empty_level": {"over_the_film's_valence_edge_eV": 1.88, "share_on_the_guest": 0.83}, "atoms_within_3.6_Å_of_the_guest_xyz": "O -0.57 0.78 -1.68; O -1.61 -0.05 1.22; O 0.83 1.78 0.51; O 2.03 -0.67 -0.31; O 0.00 -2.92 -0.83; Hf 2.63 1.56 -0.18; Si -1.58 0.78 2.66; O 1.32 -1.04 2.80; Hf -2.33 2.01 -1.53; Hf -0.65 3.25 0.97; O -0.80 2.16 2.61; O 2.25 1.56 -2.16; O -2.41 -2.56 -0.06; O -3.48 0.56 -0.69; Hf -3.41 -1.03 0.51"}, "cell 3": {"from_its_crystal_eV": 1.0, "charge_correction_in_that_eV": 0.77, "film's_bonds_changed": "none", "neighbours_Å": "O 2.00, O 2.01, O 2.01, O 2.05", "guest's_Bader_charge_e": 1.31, "cell's_moment_μB": 2.0, "guest's_Hirshfeld_moment_μB": 1.7, "highest_filled_level": {"over_the_film's_valence_edge_eV": -0.54, "share_on_the_guest": 0.54}, "lowest_empty_level": {"over_the_film's_valence_edge_eV": 2.2, "share_on_the_guest": 0.81}, "atoms_within_3.6_Å_of_the_guest_xyz": "O 0.77 -1.30 -1.30; O -0.39 1.25 -1.53; O -1.59 -1.22 -0.17; O 1.06 1.60 0.72; O 0.39 -2.03 2.06; Hf 0.11 3.02 -0.49; Hf -0.79 -2.57 -1.60; Hf 0.25 0.24 -3.12; O -2.89 0.72 1.04; Si -3.08 -0.67 0.24; O 2.19 0.53 -2.38; Si 2.67 1.60 1.15; O 3.07 0.09 1.57; O -1.39 -1.04 -3.15"}}}}, "charges_with_no_value": {"+3": "In r²SCAN a hole lies in the film, or in a new bond between its anions, in most or all of the cells."}, "run_times": ["the guest's starting places, by geometry alone, 3 runs: 6 to 22 s each on 4 vCPUs (Intel Xeon).", "relaxations with a learned potential, and not DFT, 30 runs (109 atoms): 5 to 19 s each on one shared H100.", "relaxations at each charge, in r²SCAN at the searches' cutoff, in our DFT code, 3 runs (109 atoms): 237 to 369 s each on one H100.", "relaxations at each charge, in r²SCAN at the searches' cutoff, in our DFT code, 13 runs (109 atoms): 398 to 2,136 s each on 4 vCPUs (AMD EPYC, AMD EPYC 9755, Intel Xeon).", "relaxations of the film with the guest taken out, in r²SCAN at the searches' cutoff, in our DFT code, 4 runs (108 atoms): 210 to 675 s each on 4 vCPUs (AMD EPYC, AMD EPYC 9755).", "single points in r²SCAN, with the search for lower states, in our DFT code, 2 runs (108 atoms): 108 to 191 s each on 8 vCPUs (AMD EPYC 9755).", "single points in r²SCAN, then r²SCAN+rVV10, then PBEsol, with the search for lower states, in our DFT code, 15 runs (108 to 109 atoms): 161 to 760 s each on 8 vCPUs (AMD EPYC, AMD EPYC 9755, Intel Xeon).", "single points in HSE06, then DD-PBE0, with the search for lower states, in our DFT code, 3 runs (108 atoms): 18 to 23 s each on one H200.", "single points in HSE06, then DD-PBE0, with the search for lower states, in our DFT code, 4 runs (109 atoms): 35 to 56 s each on one H100.", "single points in HSE06, then DD-PBE0, with the search for lower states, in our DFT code, 8 runs (109 atoms): 1,225 to 2,869 s each on 16 vCPUs (AMD EPYC 9755).", "the free atom in r²SCAN, in our DFT code (1 atoms): 366 s on 8 vCPUs (AMD EPYC).", "the free atom in r²SCAN+rVV10, in our DFT code (1 atoms): 402 s on 8 vCPUs (AMD EPYC).", "the free atom in PBEsol, in our DFT code (1 atoms): 344 s on 8 vCPUs (AMD EPYC).", "the free atom in HSE06, in our DFT code (1 atoms): 171 s on 8 vCPUs (AMD EPYC).", "the free atom in DD-PBE0, in our DFT code (1 atoms): 419 s on 8 vCPUs (Intel Xeon).", "the guest's own crystal, relaxed in r²SCAN, in our DFT code (1 atoms): 9 s on 8 vCPUs (AMD EPYC).", "the guest's own crystal, relaxed in r²SCAN+rVV10, in our DFT code (1 atoms): 8 s on 8 vCPUs (AMD EPYC).", "the guest's own crystal, relaxed in PBEsol, in our DFT code (1 atoms): 8 s on 8 vCPUs (AMD EPYC)."]}